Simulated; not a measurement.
{"formula": "CdZnTe2", "space_group": "R3m", "property": "Seebeck coefficient against doping and temperature", "of": {"carriers": "electrons"}, "method": {"name": "Boltzmann equation at a constant relaxation time, on r²SCAN's bands with spin–orbit coupling and without rVV10", "program": "The DFT code and BoltzTraP2 26.3.1"}, "notes": ["BoltzTraP2 interpolated the bands from 127 k-points that symmetry leaves distinct, and misses further points near the edges by about 1 meV.", "Each mass is that of one parabolic band with as many electrons and the same conductivity or Seebeck coefficient.", "The values without an axis are for grains of all orientations side by side.", "While one sign of carrier conducts, the coefficient depends on how the relaxation time changes with energy, and not on its length. The second set of values has scattering in proportion to the density of states, which in doped crystals missed measurements by more, nearly always falling short, and sometimes had the wrong sign.", "Doping only moves the Fermi level in the static crystal's bands, which is crude at 10²¹ per cm³. Phonon drag and polarons are left out, and whether the crystal can be so doped or so heated isn't calculated.", "The remaining notes are on the crystal's structure and ground state.", "The gap in r²SCAN+rVV10 is typically 20 to 30% too narrow, by our tests.", "With spin–orbit coupling a gap in r²SCAN+rVV10 is usually too narrow, so it needn't be nearer the real one than the gap without."], "caution": "Some of these results are doubtful; see the notes after them.", "structure": {"cell": {"a": 4.446, "c": 21.933}, "sites": [["Cd", "3a", 0, 0, 0], ["Zn", "3a", 0, 0, 0.4977], ["Te", "3a", 0, 0, 0.128], ["Te", "3a", 0, 0, 0.6176]], "relaxed_in": "r²SCAN+rVV10", "starting_structure": "a calculated one from the Alexandria database"}, "values": {"net_doping_per_cm3": [1e+18, 1e+19, 1e+20, 1e+21], "seebeck_coefficient_microvolt_per_K": {"300 K": [-211, -71, -23, null], "600 K": [-303, -132, -49, null], "900 K": [-363, -183, -79, null]}, "seebeck_coefficient_with_scattering_by_density_of_states_microvolt_per_K": {"300 K": [-160, -35, 3, null], "600 K": [-241, -76, 4, null], "900 K": [-293, -114, -1, null]}, "seebeck_coefficient_by_axis_microvolt_per_K": {"a": {"300 K": [-212, -73, -26, null], "600 K": [-305, -135, -54, null], "900 K": [-367, -187, -85, null]}, "c": {"300 K": [-209, -68, -15, null], "600 K": [-297, -126, -32, null], "900 K": [-353, -170, -56, null]}}, "conductivity_over_relaxation_time_1e18_per_ohm_m_s": {"300 K": [0.24, 2.1, 12, null], "600 K": [0.22, 2.0, 12, null], "900 K": [0.19, 1.8, 12, null]}, "conductivity_over_relaxation_time_by_axis_1e18_per_ohm_m_s": {"a": {"300 K": [0.26, 2.3, 15, null], "600 K": [0.24, 2.1, 14, null], "900 K": [0.21, 2.0, 14, null]}, "c": {"300 K": [0.21, 1.7, 8.0, null], "600 K": [0.18, 1.6, 7.8, null], "900 K": [0.16, 1.4, 7.4, null]}}, "undoped_seebeck_coefficient_microvolt_per_K": {"600 K": -547, "900 K": -369}, "undoped_seebeck_coefficient_with_scattering_by_density_of_states_microvolt_per_K": {"600 K": -844, "900 K": -570}, "undoped_seebeck_coefficient_by_axis_microvolt_per_K": {"a": {"600 K": -505, "900 K": -354}, "c": {"600 K": -667, "900 K": -412}}, "undoped_conductivity_over_relaxation_time_1e18_per_ohm_m_s": {"600 K": 0.00014, "900 K": 0.0072}, "undoped_conductivity_over_relaxation_time_by_axis_1e18_per_ohm_m_s": {"a": {"600 K": 0.00016, "900 K": 0.008}, "c": {"600 K": 0.00011, "900 K": 0.0056}}, "undoped_carriers_of_each_sign_per_cm3": {"600 K": 530000000000000.0, "900 K": 3e+16}, "fermi_level_above_the_conduction_band_bottom_eV": {"300 K": [0.01, 0.14, 0.48, null], "600 K": [-0.05, 0.12, 0.47, null], "900 K": [-0.13, 0.08, 0.45, null]}, "conductivity_mass_in_electron_masses": {"300 K": [0.12, 0.13, 0.23, null], "600 K": [0.13, 0.14, 0.23, null], "900 K": [0.14, 0.16, 0.24, null]}, "seebeck_mass_in_electron_masses": {"300 K": [0.11, 0.11, 0.17, null], "600 K": [0.11, 0.12, 0.18, null], "900 K": [0.12, 0.13, 0.2, null]}, "highest_power_factor_over_relaxation_time_1e10_W_per_m_K2_s": {"300 K": 1.3, "600 K": 3.4, "900 K": 8.3}, "doping_at_that_power_factor_per_cm3": {"300 K": 3e+18, "600 K": 1e+19, "900 K": 1e+20}, "seebeck_coefficient_at_that_power_factor_microvolt_per_K": {"300 K": -133, "600 K": -132, "900 K": -76}, "with_a_coefficient_of_at_least_100_microvolt_per_K": {"highest_power_factor_over_relaxation_time_1e10_W_per_m_K2_s": {"900 K": 6.6}, "doping_at_that_power_factor_per_cm3": {"900 K": 4e+19}, "seebeck_coefficient_at_that_power_factor_microvolt_per_K": {"900 K": -101}}, "gap_of_these_bands_eV": 1.01}, "ground_state": {"method": "r²SCAN+rVV10", "program": "dft", "energy_above_hull_meV_per_atom": 21, "magnetic_order": "none"}, "notes_on_the_results": {"notes": ["The bands have a gap of 1.01 eV, against a gap of 1.27 eV without spin–orbit coupling.", "Within 0.3 eV of their bottom, the conduction bands have minima at Γ (one valley).", "The undoped values hang on the gap, and the coefficient above all on the assumption that electrons and holes have the same relaxation time. At 600 and 900 K they hold only for a perfect crystal, since a real one's defects can outnumber so few carriers. At 600 K the coefficient can be tens of μV/K off, since the sums count no state over 18 kT from the Fermi level. At 300 K the gap is too wide for the sums to give them.", "A null Seebeck coefficient at one doping is where the Fermi level would lie over 0.5 eV beyond the gap, which wasn't calculated.", "The highest power factor is sought among the dopings of 10¹⁷ to 10²¹ per cm³ that give the coefficient the carriers' own sign, and leave the Fermi level within 0.5 eV of the gap. At 900 K it is still rising at one of those limits. At 900 K its coefficient is under 100 μV/K in size, so the carriers' own conduction of heat would leave a poor thermoelectric.", "The remaining notes are on the crystal's structure and ground state.", "Another structure of this formula, one from the Materials Project in space group I-42d, lies 18 meV per atom below the crystal."], "on_the_method": {"known_error": "In our only tests with gaps over 1 eV in r²SCAN, on three oxides and TiCoSb, whose gaps reach 2.2 eV, it fell short of all 14 measured coefficients, typically by a third."}}, "run_times": {"this_property": ["r²SCAN single point, 2 runs (4 atoms): 6 s (108 k-points) and 7 s (338 k-points) on 4 vCPUs (AMD EPYC).", "r²SCAN single point with band energies, 2 runs (4 atoms, 108 k-points): 4 s (bands at 3 k-points) and 8 s (bands at 68 k-points) on 4 vCPUs (AMD EPYC).", "r²SCAN+SOC single point with band energies, 4 runs (4 atoms, 108 k-points): from 18 s (bands at 12 k-points) to 35 s (bands at 61 k-points) on 4 vCPUs (AMD EPYC), summing to 1.8 min.", "BoltzTraP2, band interpolation and Boltzmann transport (4 atoms, 12 bands, 127 irreducible k-points): 13 s on 4 vCPUs (Intel Xeon).", "BoltzTraP2, band interpolation and search for valleys (4 atoms, 12 bands, 127 irreducible k-points): 11 s on 4 vCPUs (Intel Xeon).", "Together these used 10 vCPU-minutes."]}}